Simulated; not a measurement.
{"formula": "PmHICl", "space_group": "R3m", "property": "effective masses", "method": {"name": "r²SCAN+rVV10 without spin–orbit coupling or phonons, as the bare bands' conductivity masses, averaged over each edge's carriers at 300 K", "program": "Our DFT code and BoltzTraP2 26.3.1", "known_error": "We have no test with 4f electrons in the core, and in our tests against HSE06 with spin–orbit coupling, r²SCAN's mean masses were 8% off for the electrons of 12 semiconductors and 13% off for the holes of nine, which were mostly too light."}, "notes": ["A carrier's mass is the harmonic mean over directions.", "The distance to the next band is the least at one k-point, among the states within 0.1 eV of the edge.", "Spin–orbit coupling on its heavy atoms can change the masses markedly.", "Real 4f levels, which are left out, can lie within the gap, and then take the place of a band edge.", "Coordinates of k are in the reciprocal axes of the conventional cell.", "The remaining notes are on the crystal's structure and ground state.", "Pm is calculated as trivalent, with its 4f electrons held in the core, so their moment and levels are left out. Its PAW file is pslibrary's, regenerated with an added f projector that was set by agreement with VASP.", "The gap in r²SCAN+rVV10 is usually too narrow, but the 4f levels that are left out, above all Pr's and Tb's, can really lie inside a wide gap, and make the real one narrower still.", "With spin–orbit coupling a gap in r²SCAN+rVV10 is usually too narrow, so it needn't be nearer the real one than the gap without.", "The ground state's values with spin–orbit coupling are our DFT code's without it, plus the changes that VASP finds in r²SCAN, since our DFT code can't add it with our PAW files that hold 4f electrons in the core."], "caution": "The crystal's structure or ground state is in some doubt; see the notes after the results.", "structure": {"cell": {"a": 3.983, "c": 21.353}, "sites": [["Pm", "3a", 0, 0, 0], ["H", "3a", 0, 0, 0.3357], ["I", "3a", 0, 0, 0.7695], ["Cl", "3a", 0, 0, 0.5865]], "relaxed_in": "r²SCAN+rVV10", "starting_structure": "a calculated one from the Alexandria database"}, "values": {"electron_mass_mₑ": 1.6, "electron_masses_by_direction_mₑ": {"in the ab plane": 1.8, "along c": 1.4}, "electron_density_of_states_mass_mₑ": 5.8, "effective_density_of_conduction_states_at_300_K_per_cm3": 3.5e+20, "conduction_bottom_at": "near k = (0.1, 0.1, 0)", "distance_to_the_next_conduction_band_eV": 0.0, "hole_mass_mₑ": 1.4, "hole_masses_by_direction_mₑ": {"in the ab plane": 1.0, "along c": 4.4}, "hole_density_of_states_mass_mₑ": 3.4, "effective_density_of_valence_states_at_300_K_per_cm3": 1.6e+20, "valence_top_at": "near k = (0.01, 0.06, 1.47)", "distance_to_the_next_valence_band_eV": 0.0}, "ground_state": {"method": "r²SCAN+rVV10", "program": "our DFT code", "energy_above_hull_meV_per_atom": 9, "magnetic_order_without_4f_moments": "none"}, "notes_on_the_results": {"notes": ["The remaining notes are on the crystal's structure and ground state.", "The ground state's band edges weren't searched for again with spin–orbit coupling, so its gap with that may be too wide."]}, "run_times": {"this_property": ["Our DFT code, r²SCAN+rVV10 single point with band energies, 7 runs (4 atoms, 108 k-points): from 7 s (bands at 2 k-points) to 20 s (bands at 320 k-points) on 4 vCPUs (Intel Xeon), summing to 85 s.", "BoltzTraP2, band interpolation and Boltzmann transport (4 atoms, 6 bands, 565 irreducible k-points): 36 s on 4 vCPUs (Intel Xeon).", "Together these used 8.1 vCPU-minutes."]}}